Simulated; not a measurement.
{"formula": "Zr5Sb3P", "space_group": "P6_3/mcm", "property": "plasma frequency and Fermi velocity", "method": {"name": "r²SCAN", "program": "The DFT code and BoltzTraP2 26.3.1", "known_error": "In our tests on 28 metals, its plasma frequencies missed the measured ones by 13% in the median and were mostly too high, most of all in the magnets Fe and FeSn, at 1.7 and 2.6 times the measured."}, "notes": ["BoltzTraP2 interpolated the bands from 832 irreducible k-points. The sums over the Fermi surface are at 300 K, without spin–orbit coupling. The plasma frequency is Drude's, unscreened. All electrons are taken to have one mean free path λ, which isn't calculated. Correlations that make electrons heavier are left out."], "structure": {"cell": {"a": 8.521, "c": 6.012}, "sites": [["Zr", "4d", "1/3", "2/3", 0], ["Zr", "6g", 0.2505, 0, 0.25], ["Sb", "6g", 0.6004, 0, 0.25], ["P", "2b", 0, 0, 0]], "relaxed_in": "r²SCAN", "starting_structure": "a calculated one from the Materials Project"}, "values": {"plasma_frequency_eV": 2.95, "rms_fermi_velocity_1e5_m_per_s": 3.22, "resistivity_times_mean_free_path_1e-16_ohm_m2": 19.7, "lowest_plasma_frequency_eV": 2.69, "highest_plasma_frequency_eV": 3.41, "resistivity_times_mean_free_path_along_best_axis_1e-16_ohm_m2": 14.6, "resistivity_times_mean_free_path_along_worst_axis_1e-16_ohm_m2": 23.8}, "ground_state": {"method": "r²SCAN", "program": "dft", "energy_above_hull_meV_per_atom": 19, "magnetic_order": "none"}, "notes_on_the_results": {"notes": ["The plasma frequency is 2.69 eV in the ab plane and 3.41 along c, with a root mean square of 2.95. On their own k-mesh, these sums have 0.67 states per eV and atom at the Fermi level.", "The resistivity times λ is 23.8 × 10⁻¹⁶ Ω m² in the ab plane and 14.6 along c, with a harmonic mean of 19.7."]}, "run_times": {"this_property": ["r²SCAN single point with band energies, 9 runs (18 atoms, 175 k-points): from 12 s (bands at 35 k-points) to 92 s (bands at 832 k-points) on 16 vCPUs (AMD EPYC), summing to 5.9 min.", "BoltzTraP2, band interpolation and Boltzmann transport, 5 runs (18 atoms, 8 bands): from 3 s (35 irreducible k-points) to 13 s (832 irreducible k-points) on 4 vCPUs (AMD EPYC), summing to 28 s.", "Together these used 96 vCPU-minutes."]}}